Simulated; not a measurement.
{"formula": "Ca2ZrSnO6", "space_group": "R3", "property": "Pockels effect", "method": {"name": "r²SCAN perturbation theory for χ⁽²⁾, the Raman tensors, the Born charges and the vibrations at Γ, in a clamped cell at 0 K and at low optical frequency", "program": "The DFT code, with our own scripts for combining those by Veithen, Gonze and Ghosez's formula", "known_error": "In our tests on ten bulk crystals with gaps over 1.5 eV in r²SCAN, a main entry was typically 16% from the measured one and 0.6 to 1.3 times it, but three or four times off against films of AlN and GaN, and other entries were rougher."}, "notes": ["r is in Voigt's notation, with x along a and z along c. Symmetry gives the entries that aren't listed, and all change sign in the inverted crystal.", "Each largest value is over all polarisations of the light and directions of the field. The field's sense, which isn't given, is the one that makes r positive, and its parts' signs follow that.", "A field E changes the refractive index n by −n³rE/2.", "Where a cation has a lone pair, as Pb, Bi and Sn can, r²SCAN can greatly overstate the polar distortion, as it did in PbTiO₃ and Sn₂P₂S₆.", "The values leave out spin–orbit coupling.", "The remaining notes are on the crystal's structure and ground state.", "The gap in r²SCAN is typically 20 to 30% too narrow, by our tests."], "structure": {"cell": {"a": 5.631, "c": 14.148}, "sites": [["Ca", "3a", 0, 0, 0], ["Ca", "3a", 0, 0, 0.4991], ["Zr", "3a", 0, 0, 0.2274], ["Sn", "3a", 0, 0, 0.7259], ["O", "9b", 0.0771, 0.344, 0.799], ["O", "9b", 0.0805, 0.732, 0.3002]], "relaxed_in": "r²SCAN", "starting_structure": "a calculated one from the Alexandria database"}, "values": {"largest_r_pm_per_V": 3.38, "largest_n3r_pm_per_V": 25.9, "largest_n3r_over_the_permittivity_along_the_field_pm_per_V": 1.21, "of_the_largest_r": {"light_polarised": "along c", "field": "along c", "electrons_part_pm_per_V": 0.63, "ions_part_pm_per_V": 2.74, "clamped_permittivity_along_the_field": 21.3, "vibrations_that_give_most": [{"frequency_cm-1": 176, "part_pm_per_V": 0.89, "kinetic_energy": "73% on Ca and 21% on O"}, {"frequency_cm-1": 255, "part_pm_per_V": 0.83, "kinetic_energy": "58% on O, 26% on Sn and 10% on Zr"}, {"frequency_cm-1": 567, "part_pm_per_V": 0.6, "kinetic_energy": "96% on O"}]}, "r_pm_per_V": {"r33": 3.38, "r22": -0.53, "r11": 0.17, "r13": 0.11, "r51": 0.11, "r41": 0.0}, "electrons_parts_pm_per_V": {"r33": 0.63, "r22": -0.28, "r11": 0.02, "r13": 0.0, "r51": 0.0, "r41": 0.0}, "ions_parts_pm_per_V": {"r33": 2.74, "r22": -0.25, "r11": 0.15, "r13": 0.11, "r51": 0.1, "r41": 0.0}, "refractive_indices_for_light_polarised": {"across c": 1.999, "along c": 1.971}}, "ground_state": {"method": "r²SCAN", "program": "dft", "energy_above_hull_meV_per_atom": 21, "magnetic_order": "none"}, "notes_on_the_results": {"notes": ["The electrons' response keeps r²SCAN's own gap, which is about 5.1 eV on its k-mesh, though a mesh can miss the band edges. The cell is clamped, as above its acoustic resonances, so the part that a piezoelectric strain adds is left out.", "The product n³r is largest for about the same light and field as r.", "The ratio of n³r to the clamped permittivity along the field is largest for about the same light and field as r.", "The remaining notes are on the crystal's structure and ground state.", "The crystal lies 21 meV per atom above another structure of this formula, one from our own calculations in space group P2_1/c."]}, "run_times": {"this_property": ["r²SCAN DFPT Raman tensors and χ⁽²⁾ with their ground state (10 atoms, 3×3×3 k-mesh, 5×5×5 k-mesh for the density and further k-points of its own for the field's response): 79 s on 16 vCPUs (Intel Xeon).", "r²SCAN DFPT Γ-point phonons, permittivity and Born charges with their ground state (10 atoms, 4×4×4 k-mesh, further k-points of its own for the field's response): 14 s on 16 vCPUs (AMD EPYC).", "Together these used 25 vCPU-minutes."]}}